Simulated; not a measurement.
{"formula": "V2Mo", "space_group": "I4/mmm", "property": "optical response and colour of a metal", "method": {"name": "r²SCAN", "program": "dft", "known_error": "In our tests on 21 metals, its reflectance near 633 nm missed the measured one by 4 percentage points in the median, but by 19 to 28 in copper, TiN and AuAl₂, and in an earlier test by 38 in VN."}, "notes": ["The spectrum is that of independent particles, without local fields or spin–orbit coupling. The free electrons' damping isn't calculated, but taken as 0.1 eV. The transitions between bands are smeared by 0.1 eV, and their lifetimes, which would smooth peaks and dips, are left out.", "A reflectance is a flat surface's at normal incidence, and the colour is that of its mirror reflection in daylight. They and ε are means over polarisations. The film is free-standing and has that mean ε, and the sunlight is AM1.5G. The sphere is far smaller than the wavelength, and a value for a range is a mean over photon energy. The dip is the lowest clear local minimum from 390 to 750 nm, and its place is only rough.", "The lowest plasmon is taken as the first energy at which ε₁ rises through zero with an ε₂ under 2, or under 5 if that zero is sharp. The strongest peak of energy loss can lie far higher. Over 8 eV ε₁ often grazes zero, so the plasmon can be many eV wide, and another zero could have counted. Its energy hasn't been tested against measurement."], "values": {"unscreened_plasma_energy_of_free_electrons_eV": 6.94, "least_unscreened_plasma_energy_over_polarisations_eV": 6.27, "polarisation_of_plasmon_and_onset": "across c", "lowest_plasmon_eV": 11.17, "interband_onset_eV": null, "reflectance_percent": {"450 nm": 57, "550 nm": 60, "633 nm": 60, "650 nm": 61}, "permittivity_at_633_nm": {"ε1": -1.6, "ε2": 29}, "dip_in_reflectance": {"wavelength_nm": 400, "reflectance_percent": 54}, "interband_ε2": {"0.5 eV": 62, "0.75 eV": 58, "1 eV": 36, "1.25 eV": 29, "1.5 eV": 29, "2 eV": 28, "3 eV": 21, "5 eV": 14}, "plasmonic_quality_−ε1/ε2_at_633_nm": 0.06, "colour_CIELAB": {"L*": 82, "a*": -2, "b*": 2, "C*": 3}, "sunlight_absorbed_by_an_opaque_piece_percent": 33, "daylight_through_a_10_nm_film_percent": 15, "width_of_hyperbolic_range_eV": 0.0, "absorption_of_a_small_sphere_in_water_um2_per_um3": {"400 to 700 nm": 10, "700 to 1350 nm": 4.0}, "mean_interband_ε2_from_800_to_2500_nm": 42}, "structure": {"cell": {"a": 3.034, "c": 9.085}, "sites": [["V", "4e", 0, 0, 0.3339], ["Mo", "2a", 0, 0, 0]], "relaxed_in": "r²SCAN", "starting_structure": "a calculated one from the Alexandria database"}, "ground_state": {"method": "r²SCAN", "program": "dft", "energy_above_hull_meV_per_atom": 12, "magnetic_order": "none"}, "notes_on_the_results": {"notes": ["The free electrons' plasma energy is 6.94 eV (7.2 across c and 6.3 along c). The plasmon is given for light polarised across c, where the crystal conducts best. That polarisation's ε₁ first rises through zero at 3.04 eV, but with an ε₂ of 20 that is too damped to count as a plasmon. The lowest zero that is sharp, or has little loss, is the plasmon at 11.17 eV.", "Up to 8 eV, the mean ε₂ of the transitions between bands has local peaks of 29 at 3.8 eV and 4.5 at 7.8 eV. For light polarised across c, the ε₂ of the transitions between bands is already over 1 at 0.3 eV, the lowest energy that is looked at, so no onset is given. A clear window, in which it stays under 1 just above the plasmon, is looked for only where the plasmon lies under 5 eV.", "The absorption of a small sphere of it in water has no strong, clear peak between 0.5 and 5 eV, but rises to 25 μm² per μm³ by 5 eV. The sphere's plasmon needs ε₁ near −3.5 and a small ε₂.", "From 3.73 eV to 3.84 eV, ε₁ is negative for one polarisation and positive for another, and that is the widest of several such stretches. But to count as hyperbolic it has to be larger in size than ε₂ in both, and no such range is 0.05 eV wide. Within that stretch it comes nearest at 3.77 eV, where ε is −1.3 + 30i across c and 1.1 + 25i along c."]}, "run_times": {"this_property": ["r²SCAN single point with independent-particle optics (3 atoms, 1,600 k-points, 29 empty bands): 6.9 min on 4 vCPUs (AMD EPYC)."]}}